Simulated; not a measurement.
{"material": "amorphous Sn₁₀Te₉₀", "nominal_atomic_percent": {"Sn": 10.0, "Te": 90.0}, "how_its_cells_were_made": "A learned potential (a NEP) cooled 6 melts of about 100 atoms (starting temperature 1200 K) at 0.7 to 2.1 K/ps, under 0.3 GPa, and another, PET-MAD, annealed them. VASP, in r²SCAN+rVV10 without spin, then relaxed each glass's atoms and volume at 0 K. The melts were cooled under a load, which was chosen to bring six trial glasses near their measured densities. So fast a quench leaves more disorder than a real glass has, and the composition may really crystallise or unmix.", "remarks": ["Some of these results are doubtful; see the notes after them."], "cell": "Number 4 of 5. One cell's values scatter about the glass's.", "atoms_in_the_cell": {"Sn": 10, "Te": 90}, "structure": {"method": "A learned potential's quench, last relaxed in r²SCAN+rVV10 by our DFT code.", "cubic_cell_side_angstrom": 15.255, "positions_angstrom": {"Sn": [[12.3, 12.12, 6.66], [0.17, 7.52, 10.15], [1.16, 11.94, 6.67], [2.61, 12.95, 2.78], [4.91, 13.85, 12.41], [8.99, 12.64, 1.94], [9.7, 1.66, 2.66], [4.27, 9.78, 11.83], [0.36, 12.22, 10.82], [5.86, 0.26, 5.9]], "Te": [[8.3, 12.98, 5.24], [1.21, 5.04, 11.55], [11.05, 10.22, 1.26], [3.76, 5.51, 1.68], [13.72, 10.28, 8.9], [8.27, 5.25, 2.79], [12.6, 6.83, 11.66], [11.32, 14.46, 2.26], [3.53, 13.39, 5.54], [7.38, 4.51, 14.73], [9.62, 6.11, 7.07], [9.39, 11.92, 7.68], [12.48, 8.9, 5.54], [0.88, 4.01, 0.66], [0.35, 9.64, 12.81], [14.68, 6.04, 7.73], [10.22, 6.89, 4.08], [2.29, 7.65, 13.25], [8.91, 9.3, 4.59], [9.64, 5.55, 13.3], [2.37, 8.66, 0.9], [7.7, 2.48, 10.65], [12.71, 13.58, 11.29], [13.87, 7.07, 2.18], [2.44, 2.82, 13.94], [5.4, 6.28, 14.02], [8.31, 2.18, 5.9], [9.98, 2.65, 8.16], [11.77, 3.49, 3.86], [5.27, 5.15, 11.23], [12.09, 5.84, 0.44], [5.32, 4.58, 8.2], [7.21, 8.69, 6.81], [9.72, 14.98, 8.37], [5.45, 11.2, 6.2], [9.09, 13.18, 14.24], [6.98, 4.53, 5.23], [14.65, 12.99, 4.52], [4.89, 1.42, 8.58], [2.39, 9.92, 3.55], [6.72, 11.58, 11.43], [10.7, 14.48, 5.13], [13.79, 2.53, 0.46], [5.33, 2.4, 12.21], [8.75, 8.22, 13.54], [13.3, 12.31, 14.16], [7.14, 10.89, 14.18], [10.07, 2.34, 15.11], [8.25, 8.55, 10.4], [14.87, 4.97, 3.71], [5.35, 13.04, 1.7], [11.56, 11.13, 10.54], [2.31, 5.64, 4.12], [7.26, 0.02, 13.93], [11.66, 2.58, 11.31], [15.15, 8.38, 6.32], [4.0, 11.7, 14.44], [14.78, 0.07, 1.22], [12.49, 4.72, 9.83], [5.26, 3.04, 1.84], [4.0, 13.96, 9.42], [0.47, 14.14, 8.52], [12.82, 14.56, 8.49], [14.42, 10.39, 3.39], [3.71, 1.04, 0.45], [15.21, 10.16, 0.39], [1.67, 14.52, 12.29], [2.67, 7.95, 8.5], [5.42, 7.95, 9.77], [1.63, 1.07, 2.97], [11.35, 10.33, 13.6], [2.81, 10.99, 9.65], [2.45, 1.57, 7.08], [5.22, 9.5, 3.41], [8.49, 15.1, 11.14], [12.65, 2.2, 6.07], [14.22, 1.4, 11.88], [5.24, 7.41, 5.24], [9.07, 8.29, 1.11], [11.37, 15.23, 14.47], [6.34, 12.74, 8.5], [2.67, 5.12, 7.76], [0.56, 2.62, 10.04], [15.19, 0.85, 5.31], [11.44, 8.03, 8.06], [3.91, 2.27, 4.78], [7.13, 15.07, 2.82], [9.03, 5.99, 9.89], [1.72, 13.45, 14.84], [14.14, 5.53, 13.61]]}}, "density": {"method": "The volume that VASP's r²SCAN+rVV10 gave after the learned potential's quench.", "known_error": "It was about 4% under the measured density in 32 chalcogenide glasses and films.", "g_per_cm3": 5.93}, "thermal_conductivity": {"method": "Calculated by the harmonic theory of Allen and Feldman, in r²SCAN+rVV10 without spin, by our plane-wave PAW DFT code. That relaxed the cell's atoms again at its volume, to 0.003 eV/Å, and found its force constants by perturbation theory, at 300 eV and Γ. They were interpolated to 4×4×4 wavevectors. The long-ranged forces of the Born charges are left out in this cell, where the filled and empty levels at that k-point, which may be a defect's, lie within 0.5 eV, and the levels there are smeared by 0.05 eV. A mode's diffusivity sums its couplings to the others by the heat flux, and we gave that sum's delta function a Gaussian's standard deviation of 0.25 meV, which is four spacings of the lower half of the modes. The modes have Bose–Einstein statistics, and the structure is frozen at every temperature. Anharmonicity, the long free paths of sound waves, any electrons' heat and a film's interfaces are left out.", "known_error": "It usually reads low, and it failed its check on changes. For about 35 chalcogenide glasses and films at room temperature, it gave a median of about 0.75 of the measured value, and 0.6 to 1.15 for eight in ten. Most bulk selenides read about 0.7, as did Ge₂Sb₂Te₅, the best-measured film, while one laboratory's films and two Te-rich glasses mostly read high. It followed the changes among bulk Ge–Ga–Se glasses, but among like tellurides it did worse than assuming none. Other temperatures are unchecked, and many such glasses soften or crystallise below 600 K.", "cautions": ["Some of these results are doubtful; see the notes after them."], "at_300_k_w_per_m_k": 0.169, "along_x_y_and_z_at_300_k_w_per_m_k": [0.164, 0.157, 0.185], "by_temperature_w_per_m_k": {"100 K": 0.16, "150 K": 0.165, "200 K": 0.167, "250 K": 0.168, "300 K": 0.169, "400 K": 0.169, "500 K": 0.169, "600 K": 0.17}, "notes_on_the_results": {"cautions": ["In this cell, some interpolated modes away from Γ are imaginary, and are left out."]}}, "notes_on_the_results": {"remarks": ["1 of the 6 melts showed Bragg peaks at first, and ended amorphous only when cooled again, faster.", "1 of the 6 melts ended with crystallites or stacked layers, and is left out."]}, "run_times": ["r²SCAN+rVV10 relaxation, perturbation theory and Allen–Feldman sums in our DFT code (100 atoms): 3,910 s on 16 vCPUs (AMD EPYC)."]}